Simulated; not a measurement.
{"formula": "SrGeTeO6", "space_group": "P312", "property": "Seebeck coefficient against doping and temperature", "of": {"carriers": "holes"}, "method": {"name": "Boltzmann equation at a constant relaxation time, on r²SCAN's bands with spin–orbit coupling", "program": "The DFT code and BoltzTraP2 26.3.1"}, "notes": ["BoltzTraP2 interpolated the bands from 76 k-points that symmetry leaves distinct, and misses further points near the edges by about 2 meV.", "Each mass is that of one parabolic band with as many holes and the same conductivity or Seebeck coefficient.", "The values without an axis are for grains of all orientations side by side.", "While one sign of carrier conducts, the coefficient depends on how the relaxation time changes with energy, and not on its length. The second set of values has scattering in proportion to the density of states, which in doped crystals missed measurements by more, nearly always falling short, and sometimes had the wrong sign.", "Doping only moves the Fermi level in the static crystal's bands, which is crude at 10²¹ per cm³. Phonon drag and polarons are left out, and whether the crystal can be so doped or so heated isn't calculated.", "The remaining notes are on the crystal's structure and ground state.", "The gap in r²SCAN is typically 20 to 30% too narrow, by our tests."], "caution": "Some of these results are doubtful; see the notes after them.", "values": {"net_doping_per_cm3": [1e+18, 1e+19, 1e+20, 1e+21], "seebeck_coefficient_microvolt_per_K": {"300 K": [825, 627, 428, 229], "600 K": [880, 682, 483, 285], "900 K": [917, 718, 520, 322]}, "seebeck_coefficient_with_scattering_by_density_of_states_microvolt_per_K": {"300 K": [809, 611, 413, 216], "600 K": [874, 676, 477, 280], "900 K": [928, 730, 531, 334]}, "seebeck_coefficient_by_axis_microvolt_per_K": {"a": {"300 K": [825, 627, 428, 230], "600 K": [890, 692, 493, 296], "900 K": [929, 731, 533, 335]}, "c": {"300 K": [825, 626, 428, 228], "600 K": [866, 668, 469, 269], "900 K": [896, 697, 499, 300]}}, "conductivity_over_relaxation_time_1e18_per_ohm_m_s": {"300 K": [0.0035, 0.035, 0.35, 3.3], "600 K": [0.0023, 0.023, 0.23, 2.2], "900 K": [0.0018, 0.018, 0.18, 1.7]}, "conductivity_over_relaxation_time_by_axis_1e18_per_ohm_m_s": {"a": {"300 K": [0.003, 0.03, 0.3, 2.8], "600 K": [0.0021, 0.021, 0.21, 2.0], "900 K": [0.0017, 0.017, 0.17, 1.6]}, "c": {"300 K": [0.0045, 0.045, 0.45, 4.3], "600 K": [0.0028, 0.028, 0.28, 2.7], "900 K": [0.002, 0.02, 0.2, 1.9]}}, "fermi_level_below_the_valence_band_top_eV": {"300 K": [-0.2, -0.14, -0.08, -0.02], "600 K": [-0.45, -0.33, -0.21, -0.09], "900 K": [-0.71, -0.53, -0.35, -0.17]}, "conductivity_mass_in_electron_masses": {"300 K": [8.0, 8.0, 8.1, 8.5], "600 K": [12, 12, 12, 13], "900 K": [16, 16, 16, 16]}, "seebeck_mass_in_electron_masses": {"300 K": [13, 13, 13, 12], "600 K": [10, 10, 10, 9.7], "900 K": [8.8, 8.8, 8.8, 8.7]}, "highest_power_factor_over_relaxation_time_1e10_W_per_m_K2_s": {"300 K": 17, "600 K": 18, "900 K": 18}, "doping_at_that_power_factor_per_cm3": {"300 K": 1e+21, "600 K": 1e+21, "900 K": 1e+21}, "seebeck_coefficient_at_that_power_factor_microvolt_per_K": {"300 K": 229, "600 K": 285, "900 K": 322}, "gap_of_these_bands_eV": 4.0}, "structure": {"cell": {"a": 5.079, "c": 5.442}, "sites": [["Sr", "1a", 0, 0, 0], ["Ge", "1d", "1/3", "2/3", 0.5], ["Te", "1f", "2/3", "1/3", 0.5], ["O", "6l", 0.004, 0.3823, 0.6977]], "relaxed_in": "r²SCAN", "starting_structure": "a measured one from the Crystallography Open Database"}, "ground_state": {"method": "r²SCAN", "program": "dft", "energy_above_hull_meV_per_atom": 0, "magnetic_order": "none"}, "notes_on_the_results": {"notes": ["The holes are so heavy that they may hop rather than move in bands, which the calculation assumes.", "The bands have a gap of 4.00 eV, against a gap of 4.00 eV without spin–orbit coupling.", "Within 0.3 eV of their top, the valence bands have maxima at a point near k = (0.67, −0.33, 0.22) (one valley), at a point near k = (0.14, 0.14, 0.12) (6 valleys, 0.11 eV lower), at a point near k = (0.54, −0.07, 0.26) (6 valleys, with one spin, 0.12 eV lower), at a point near k = (0.56, −0.12, 0.36) (6 valleys, with one spin, 0.13 eV lower) and further off at other points. Here k is in the reciprocal axes of the conventional cell. Valleys with a barrier of under 15 meV between them count as one. Where the coupling parts the spins, a valley that is named for a point may lie beside it.", "The highest power factor is sought among the dopings of 10¹⁷ to 10²¹ per cm³ that give the coefficient the carriers' own sign, and leave the Fermi level within 0.5 eV of the gap. At 300, 600 and 900 K it is still rising at one of those limits."], "on_the_method": {"known_error": "In our only tests with gaps over 1 eV in r²SCAN, on three oxides and TiCoSb, whose gaps reach 2.2 eV, it fell short of all 14 measured coefficients, typically by a third."}}, "run_times": {"this_property": ["r²SCAN+SOC single point with band energies, 2 runs (9 atoms, 81 k-points, bands at 55 k-points): 14 to 15 s each on 16 vCPUs (AMD EPYC).", "r²SCAN+SOC single point with band energies (9 atoms, 81 k-points, bands at 6 k-points): 17 s on 4 vCPUs (AMD EPYC).", "BoltzTraP2, band interpolation and Boltzmann transport (9 atoms, 20 bands, 76 irreducible k-points): 15 s on 4 vCPUs (Intel Xeon).", "BoltzTraP2, band interpolation and search for valleys (9 atoms, 20 bands, 76 irreducible k-points): 4 s on 4 vCPUs (Intel Xeon).", "Together these used 10 vCPU-minutes."]}}